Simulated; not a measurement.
{"formula": "Pu2N2F", "space_group": "C2/m", "property": "effective masses", "method": {"name": "r²SCAN without spin–orbit coupling or phonons, as the bare bands' conductivity masses, averaged over each edge's carriers at 300 K", "program": "The DFT code and BoltzTraP2 26.3.1", "known_error": "Our tests don't cover masses that fail their checks, or that are from a gap under 0.1 eV."}, "notes": ["Carrier masses, by BoltzTraP2 on the DFT code's bands in r²SCAN without spin–orbit coupling, whose gap is 0.09 eV. They are averaged over the carriers in all of a band edge's valleys at 300 K, with one relaxation time. Below, k is in the reciprocal axes of the conventional cell. The figures in these notes are only a guide, and aren't given as values.", "In reality an actinide's 5f bands are much changed by spin–orbit coupling and by correlation, which are left out, so the figures for any edge that is made of them are only a rough guide.", "The remaining notes are on the crystal's structure and ground state.", "A partly filled 5f shell has several states in r²SCAN, and a calculation can end in one that is up to 0.1 eV per atom above the lowest, with another gap and another ranking of the magnetic orders. An order of the 5f electrons can distort a crystal far more here than it really does: in our tests it strained a cubic one by 3.5%.", "r²SCAN puts the filled 5f levels of plutonium too high and the empty ones too low, so the real gap may be much wider than r²SCAN's, as it was by 1.5 to 2 eV in our tests of three dioxides.", "r²SCAN can choose the wrong magnetic order, or give one to a crystal that really has none."], "caution": "Some of these results are doubtful; see the notes after them.", "values": {"electron_mass_mₑ": null, "hole_mass_mₑ": null}, "structure": {"cell": {"a": 6.847, "b": 3.838, "c": 5.877, "beta": 93.08}, "sites": [["Pu", "4i", 0.3501, 0, 0.7304], ["N", "4i", 0.3322, 0, 0.346], ["F", "2a", 0, 0, 0]], "relaxed_in": "r²SCAN", "starting_structure": "a calculated one from the Alexandria database"}, "ground_state": {"method": "r²SCAN", "program": "dft", "energy_above_hull_meV_per_atom": 52, "magnetic_order": "ferromagnetic"}, "notes_on_the_results": {"notes": ["Electrons, whose edge lies at the zone-boundary point k = (0, 0, 0.5): 5.59 mₑ at 6° from c, 6.41 along b and 7.13 at 6° from the normal to the bc plane, with a harmonic mean of 6.32. Their density-of-states mass, that of one band with both spins which would hold as many carriers as all their valleys do, is 5.46 mₑ. At the edge's own wavevector, the next band of its spin lies 0.38 eV higher. Among the states within 0.1 eV of the edge, that vertical distance falls to about 0.06 eV. The other spin's edge lies about 1.12 eV higher.", "Holes, whose edge lies at a point near k = (0.85, 0.22, −0.23): 3.24 mₑ at 5° from c, 9.40 along b and 10.1 at 5° from the normal to the bc plane, with a harmonic mean of 5.84. Their density-of-states mass, that of one band with both spins which would hold as many carriers as all their valleys do, is 11.4 mₑ. At the edge's own wavevector, the next band of its spin lies 0.41 eV lower. Among the states within 0.1 eV of the edge, that vertical distance falls to about 0.05 eV. The other spin's edge lies about 1.32 eV lower.", "With a gap under 0.1 eV the masses are unsure, since a slight error in the levels could close it, or change a light mass greatly.", "The remaining notes are on the crystal's structure and ground state.", "The crystal's relaxation began in space group P-3m1 with 5 atoms in the primitive cell, and didn't keep that symmetry.", "The ground state's moments on plutonium are the spins alone, without the orbital moments that spin–orbit coupling brings. The real moments on plutonium, and their order, may be quite different, or they may vanish."]}, "run_times": {"this_property": ["r²SCAN single point with band energies, 6 runs (5 atoms, 1,183 k-points, spin-polarised): from 55 s (bands at 299 k-points) to 97 s (bands at 320 k-points) on 16 vCPUs (Intel Xeon), summing to 7.2 min.", "BoltzTraP2, band interpolation and Boltzmann transport (5 atoms, 8 bands, 714 irreducible k-points): 17 s on 4 vCPUs (AMD EPYC).", "Together these used 1.9 vCPU-hours."]}}